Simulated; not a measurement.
{"property": "formation energy and charge levels of a defect in a 2D semiconductor or insulator", "host": "monolayer h-BN (honeycomb)", "formula": "BN", "defect": "Sn on a site of B beside Cl on a site of N", "symbol": "Sn_B–Cl_N", "series": ["Atoms on a site of B, beside Cl on a site of N, in monolayer h-BN, with what is put in changing", "Monolayers with Sn on the site of a cation beside Cl on the site of an anion, with the host changing"], "method": "Plane-wave PAW DFT in our DFT code, on a free-standing monolayer that repeats only in its plane, with no symmetry and no vibrations. r²SCAN+rVV10 made 91 rough relaxations in a cell of 50 sites at one k-point, from different sites, remade bonds, random moves and net spins, and from the lowest neutral shapes among 120 relaxations in the learned potential PET-MAD and in another. r²SCAN+rVV10 relaxed the lowest few at each charge in the main cell of 162 sites at Γ, and HSE06, which has no dispersion here, relaxed the lowest few of those, and each charge's shape at the next. r²SCAN+rVV10 also tried HSE06's lowest. rev-vdW-DF2 relaxed only r²SCAN+rVV10's lowest, or failing that HSE06's. Each of these three functionals has its own lattice, which is held. Forces were brought under 0.025 eV/Å. The charges from −2 to +2 were tried. The screened hybrid is a single point on HSE06's structure. It is r²SCAN with a share of exact exchange that follows the sheet's calculated screening, from 18% at short range to 100% at long range. Spin–orbit coupling is only in the values that name it, which are single points with any moment along the normal. Each listed charge's lowest state in the main cell was tested by our DFT code's search for lower electronic states. A charged cell is corrected to a lone defect by our own form of the dielectric-slab correction (after Komsa and others, Phys. Rev. X 4, 031044), with r²SCAN+rVV10's static polarisabilities and the far atoms' potentials.", "lab_check_and_known_error": "This kind missed its lab check for levels, sites and ionisation energies, and passed it for the type of doping. The levels were measured by tunnelling in Mo and W dichalcogenides on substrates, while these sheets are free, and are themselves uncertain by 0.1 to 0.35 eV. With spin–orbit shifts added, HSE06's one-electron levels missed 21 measured depths by 0.30 eV on average (14% of the gap, against a mark of 10%), mostly by being shallower, and ordered 87% of clearly different pairs rightly. Its charge transition levels missed 12 by 0.29 eV (15%), the screened hybrid's by 0.27 (14%), and both ordered only 55% rightly. HSE06 had the measured type of doping in 24 of 26 cases, and the site, shape or spin in 10 of 14, some of them measured on thicker crystals, and two hosts' ionisation energies missed by 3% on average. Before doubtful measurements were set aside those were 25 of 29, 10 of 15 and, for three hosts, 6%. No formation energy was checked against a measurement. In r²SCAN+rVV10, and mostly in Mo and W dichalcogenides, a cell about twice as large moved formation energies and levels by 0.02 eV on average (under 1% of the mean energy or gap), though a shallow carrier's can move by 0.2. In that functional VASP repeated 49 formation energies to 0.02 eV on average (0.7% of their mean size), and 99 levels to under 0.01 eV (0.3% of the gap). In 59 cases from across this kind, a search with three times the starts found an HSE06 state that was over 0.1 eV lower (4% of a typical gap) at 10 of 195 charges, by up to 0.85 eV, though at none in a Mo or W dichalcogenide.", "definitions": "A defect counts as named while its guests stay near their sites and no other atom leaves its own by most of a bond. Other defects of the same atoms, such as swaps, weren't searched in full. Charge transition levels are thermodynamic, between the lowest shapes and spins found at each charge, and include the weakly screened energy of charging a sheet in vacuum. Of the band gaps, only the screened hybrid's and G₀W₀'s have that energy too, so a level just beyond another method's edge (a negative depth) can be inside a free sheet's gap. The screened hybrid's depths can be a few tenths of an eV too large, as its gap is mostly wider than G₀W₀'s and lacks spin–orbit coupling. A substrate or a dielectric would narrow the gap, and make donors and acceptors shallower. A carrier spreads over the cell if its mean weight on the outer half of the atoms is over 60% of that on all. A charge that is only such a carrier isn't counted, and a method that doesn't hold a charge has no value for its levels. A defect that is positive at mid-gap acts as a donor, and one that is negative as an acceptor, while a neutral one may still be a deep trap. There two charges are given where a level lies within 0.1 eV, and a neutral defect's spread carrier counts as given up. The screening length is 2π times the in-plane polarisability. One-electron levels are Kohn–Sham eigenvalues above that method's valence band, aligned by the far atoms with no charge correction. They're among the ten bands on either side of the last filled one, less those that spread over the cell. Without spin or spin–orbit coupling each holds two electrons. HSE06's solid reservoirs have r²SCAN+rVV10's cells, which are scaled to its own minimum unless they hold layers, chains or molecules. In a limit that is rich in one of the host's elements, the monolayer sets the other's, and no further compound is considered. A method in which the monolayer is unstable against its elements has no such limits. Heights count from the bent sheet, and nearest atoms are in Å from the defect's middle, with z along the normal. Moments are Hirshfeld's. A small v is a vacancy.", "notes": ["The bottom of this sheet's conduction band is a weakly bound state near the vacuum level, so depths from it are less sure.", "Sn_B–Cl_N(+1) bends or strains the whole cell, so its energy depends on the cell's size.", "Sn_B–Cl_N(-1) bends or strains the whole cell, so its energy depends on the cell's size.", "At the charge +2, r²SCAN+rVV10 didn't hold a further hole at the defect.", "At the charge -2, r²SCAN+rVV10 didn't hold a further electron at the defect."], "host_values": {"lattice_constants_Å": {"HSE06": [2.495], "r²SCAN+rVV10": [2.499], "rev-vdW-DF2": [2.509]}, "bonds_in_HSE06_Å": {"B–N": [1.44]}, "band_gap_eV": {"HSE06": 5.67, "screened hybrid": 7.72, "r²SCAN+rVV10": 5.21, "rev-vdW-DF2": 4.36, "r²SCAN+rVV10 with spin–orbit coupling": 5.21, "G₀W₀ from r²SCAN, on HSE06's structure": 7.34}, "valence_band_from_the_vacuum_eV": {"HSE06": -6.57, "screened hybrid": -7.85, "r²SCAN+rVV10": -6.04, "rev-vdW-DF2": -5.97, "r²SCAN+rVV10 with spin–orbit coupling": -6.04}, "static_screening_length_in_r²SCAN+rVV10_Å": 8.6, "formation_energy_eV_per_formula_unit": {"HSE06": -2.67, "r²SCAN+rVV10": -2.69, "rev-vdW-DF2": -2.55}}, "formation_energy_when_neutral_eV": {"caution": "Some of these results are doubtful; see the notes after them.", "from α-Sn, Cl₂ gas, α-B and N₂ gas": {"HSE06": 7.06, "r²SCAN+rVV10": 6.71, "rev-vdW-DF2": 6.55}, "on the two limits": "They are lower bounds, since a guest's own compounds with the host's elements may form first, which can raise them by several eV.", "B-rich, with Sn from α-Sn and Cl from Cl₂ gas": {"HSE06": 4.39, "r²SCAN+rVV10": 4.02, "rev-vdW-DF2": 4.0}, "N-rich, with Sn from α-Sn and Cl from Cl₂ gas": {"HSE06": 4.39, "r²SCAN+rVV10": 4.02, "rev-vdW-DF2": 4.0}, "notes_on_the_results": {"caution": ["The defect bends or strains the whole cell, so its energies depend on the cell's size, and a substrate would change them."]}}, "energy_to_part_it_into_its_two_neutral_defects_eV": {"HSE06": 3.81, "r²SCAN+rVV10": 3.81, "rev-vdW-DF2": 3.69}, "charge_with_the_Fermi_level_at_mid_gap": {"HSE06": "0", "screened hybrid": "0", "r²SCAN+rVV10": "0", "rev-vdW-DF2": "0"}, "charges_stable_within_the_gap": {"HSE06": [1, 0, -1], "screened hybrid": [1, 0, -1]}, "charge_transition_levels": [{"transition": "(+1/0)", "from_the_vacuum_eV": {"HSE06": -5.32, "screened hybrid": -5.42, "r²SCAN+rVV10": -5.35, "rev-vdW-DF2": -5.35, "r²SCAN+rVV10 with spin–orbit coupling": -5.35}, "above_the_valence_band_eV": {"HSE06": 1.25, "screened hybrid": 2.43, "r²SCAN+rVV10": 0.7, "rev-vdW-DF2": 0.62, "r²SCAN+rVV10 with spin–orbit coupling": 0.69}, "below_the_conduction_band_eV": {"HSE06": 4.42, "screened hybrid": 5.29, "r²SCAN+rVV10": 4.51, "rev-vdW-DF2": 3.74, "r²SCAN+rVV10 with spin–orbit coupling": 4.51}}, {"transition": "(0/-1)", "from_the_vacuum_eV": {"HSE06": -2.99, "screened hybrid": -2.97, "r²SCAN+rVV10": -2.98, "rev-vdW-DF2": -3.3, "r²SCAN+rVV10 with spin–orbit coupling": -2.98}, "above_the_valence_band_eV": {"HSE06": 3.57, "screened hybrid": 4.88, "r²SCAN+rVV10": 3.06, "rev-vdW-DF2": 2.67, "r²SCAN+rVV10 with spin–orbit coupling": 3.06}, "below_the_conduction_band_eV": {"HSE06": 2.09, "screened hybrid": 2.84, "r²SCAN+rVV10": 2.15, "rev-vdW-DF2": 1.69, "r²SCAN+rVV10 with spin–orbit coupling": 2.15}}], "agreement_of_the_methods": "HSE06, r²SCAN+rVV10 and rev-vdW-DF2 agree on the sign of the formation energy from the elements, and span 0.51 eV, or 7% of the largest. HSE06, screened hybrid, r²SCAN+rVV10 and rev-vdW-DF2 agree on its charge at mid-gap. From the vacuum, the 4 functionals' (+1/0) levels span 0.10 eV, or 2% of HSE06's gap. From the vacuum, the 4 functionals' (0/-1) levels span 0.33 eV, or 6% of HSE06's gap.", "states": [{"charge": 1, "method": "HSE06", "net_spin_μB": 0, "structure": "One Sn lies 1.56 Å along the normal and 0.27 Å sideways from a site of B, with 2 N at 2.05 Å. One Cl lies 1.19 Å along the normal and 0.14 Å sideways from a site of N, with 2 B at 1.90 Å. The two sites are 1.44 Å apart. The sheet bends by 0.6 Å across the cell. The Sn and the Cl are 3.18 Å apart.", "Bader_charges_e": ["Sn +1.25", "Cl -0.70"], "one_electron_levels_in_the_gap_eV": {"HSE06": ["2.77: empty, 55% on Sn, 20% on B, 18% on N, 7% on Cl", "4.42: empty, 62% on B, 20% on N, 12% on Sn, 5% on Cl", "4.58: empty, 57% on B, 21% on N, 13% on Cl, 9% on Sn", "5.19: empty, 37% on Sn, 32% on B, 28% on N", "5.51: empty, 56% on B, 28% on N, 13% on Cl", "5.60: empty, 62% on B, 21% on N, 17% on Cl", "5.64: empty, 56% on B, 38% on N"], "r²SCAN+rVV10 with spin–orbit coupling": ["2.02 (×2): empty", "3.70 (×2): empty", "3.77 (×2): empty", "4.57 (×2): empty", "4.80 (×4): empty", "5.08 (×2): empty", "5.12 (×2): empty"]}, "charge_correction_eV": 0.93, "nearest_atoms": ["Sn 0.00 -0.48 1.75", "Cl 0.00 0.55 -1.26", "B -1.43 1.46 -0.41", "B 1.43 1.46 -0.42", "N 1.39 -1.48 0.62", "N -1.40 -1.48 0.63", "N 2.52 0.67 -0.07", "N -2.52 0.67 -0.06", "N -1.27 2.85 -0.34", "N 1.27 2.85 -0.34", "B 1.28 -2.90 0.42", "B -1.28 -2.91 0.42", "B 2.55 -0.80 0.18", "B -2.56 -0.80 0.19", "N 0.00 -3.60 0.45", "B 0.00 3.57 -0.34"], "next_states_found": [{"higher_by_eV": {"HSE06": 0.26}, "net_spin_μB": 0, "structure": "One Sn lies 0.63 Å along the normal and 0.55 Å sideways from a site of B, with 2 N at 1.95 and 1.97 Å and 1 B at 2.26 Å. One Cl lies 1.93 Å along the normal and 0.19 Å sideways from a site of N, with 1 B at 1.82 Å. From it, that site's other neighbours are 1 B at 3.07 Å. The two sites are 1.44 Å apart. The sheet bends by 0.9 Å across the cell. The Sn and the Cl are 2.92 Å apart."}]}, {"charge": 0, "method": "HSE06", "net_spin_μB": 1, "structure": "One Sn lies 1.21 Å along the normal and 0.53 Å sideways from a site of B, with 2 N at 2.05 Å and 1 B at 2.38 Å. One Cl lies 1.96 Å along the normal and 0.28 Å sideways from a site of N, with 1 B at 1.80 Å. From it, that site's other neighbours are 1 B at 2.99 Å. The two sites are 1.44 Å apart. The sheet bends by 0.8 Å across the cell. The Sn and the Cl are 3.55 Å apart.", "largest_moments_μB": ["Sn 0.55", "B 0.20", "N 0.06"], "Bader_charges_e": ["Sn +1.13", "Cl -0.74"], "one_electron_levels_in_the_gap_eV": {"HSE06": ["1.28: up, filled, 46% on Sn, 28% on B, 23% on N", "5.07: up, empty, 48% on B, 25% on N, 20% on Sn, 6% on Cl", "5.46: up, empty, 72% on B, 21% on N", "3.16: down, empty, 52% on Sn, 29% on B, 16% on N", "5.20: down, empty, 52% on B, 24% on N, 17% on Sn, 7% on Cl", "5.60: down, empty, 69% on B, 24% on N"], "r²SCAN+rVV10 with spin–orbit coupling": ["1.06: filled", "2.48: empty", "4.30: empty", "4.43: empty", "4.69: empty", "4.87: empty", "5.14: empty"]}, "nearest_atoms": ["Sn 0.04 -0.37 1.43", "Cl 0.15 0.70 -1.95", "N 1.27 -1.56 0.28", "B -1.42 1.28 0.52", "B 1.29 1.35 -0.72", "N -1.49 -1.65 0.95", "N -1.32 2.68 0.25", "B 1.17 -2.99 0.28", "N 1.16 2.71 -0.29", "B 2.44 -0.89 -0.15", "N 2.43 0.56 -0.36", "B -1.37 -3.03 0.63", "N -2.63 0.55 0.54", "B -2.66 -0.92 0.65", "B -0.09 3.40 -0.02", "N -0.08 -3.72 0.48"]}, {"charge": -1, "method": "HSE06", "net_spin_μB": 0, "structure": "One Sn lies 1.42 Å along the normal and 0.52 Å sideways from a site of B, with 2 N at 2.12 Å and 1 B at 2.46 Å. One Cl lies 2.10 Å along the normal and 0.53 Å sideways from a site of N, with 1 B at 1.84 Å. From it, that site's other neighbours are 1 B at 3.01 Å. The two sites are 1.44 Å apart. The sheet bends by 0.7 Å across the cell. The Sn and the Cl are 3.95 Å apart.", "Bader_charges_e": ["Sn +0.90", "Cl -0.76"], "one_electron_levels_in_the_gap_eV": {"HSE06": ["0.03: filled, 69% on N, 16% on B, 10% on Cl, 5% on Sn", "0.14: filled, 81% on N, 13% on B", "0.39: filled, 66% on N, 20% on B, 10% on Sn", "0.48: filled, 67% on N, 19% on Sn, 13% on B", "0.87: filled, 80% on N, 17% on B", "2.56: filled, 45% on Sn, 32% on B, 18% on N, 5% on Cl"], "r²SCAN+rVV10 with spin–orbit coupling": ["0.03 (×2): filled", "0.17 (×2): filled", "0.34 (×2): filled", "0.48 (×2): filled", "0.93 (×2): filled", "2.28 (×2): filled", "4.96 (×2): empty"]}, "charge_correction_eV": 0.97, "nearest_atoms": ["Sn -0.04 -0.40 1.69", "Cl 0.33 0.77 -2.06", "B -1.35 1.23 0.40", "B 1.12 1.27 -0.47", "N 1.20 -1.60 0.44", "N -1.54 -1.65 0.88", "N -1.37 2.67 0.22", "N 2.33 0.53 -0.11", "B 1.11 -3.01 0.38", "N 1.09 2.70 -0.14", "N -2.63 0.53 0.37", "B 2.36 -0.92 0.04", "B -1.42 -3.03 0.61", "B -2.67 -0.94 0.50", "B -0.14 3.40 0.05", "N -0.14 -3.76 0.54"]}], "lowest_neutral_shapes_of_the_search": [{"method": "r²SCAN+rVV10, roughly, in the small cell", "above_the_lowest_eV": 0.0, "net_spin_μB": 1, "structure": "One Sn lies 1.22 Å along the normal and 0.52 Å sideways from a site of B, with 2 N at 2.05 and 2.07 Å and 1 B at 2.41 Å. One Cl lies 1.93 Å along the normal and 0.31 Å sideways from a site of N, with 1 B at 1.80 Å. From it, that site's other neighbours are 1 B at 2.93 Å. The two sites are 1.44 Å apart. The sheet bends by 0.7 Å across the cell. The Sn and the Cl are 3.52 Å apart."}, {"method": "r²SCAN+rVV10, roughly, in the small cell", "above_the_lowest_eV": 0.67, "net_spin_μB": 1, "structure": "One Sn lies 0.91 Å along the normal and 0.56 Å sideways from a site of B, with 2 N at 2.05 Å, 2 B at 2.30 and 2.35 Å and 1 Cl at 2.35 Å. One Cl lies 3.25 Å from the sheet's middle plane, leaning from its nearest atom, with 1 Sn at 2.35 Å. A site of N is empty, and around it B–B is 2.90 Å, against 2.50 Å in the perfect sheet. The two sites are 1.44 Å apart. The sheet bends by 0.5 Å across the cell. The Sn and the Cl are 2.36 Å apart."}, {"method": "r²SCAN+rVV10, roughly, in the small cell", "above_the_lowest_eV": 1.34, "net_spin_μB": 1, "structure": "One Sn lies 1.84 Å along the normal and 0.53 Å sideways from a site of B, with 2 N at 2.09 Å and 1 Cl at 2.69 Å. One Cl lies 2.07 Å along the normal and 0.82 Å sideways from a site of N, with 1 B at 1.90 Å and 1 Sn at 2.69 Å. From it, that site's other neighbours are 1 B at 2.94 Å. The two sites are 1.44 Å apart. The sheet bends by 0.6 Å across the cell. The Sn and the Cl are 2.69 Å apart."}], "run_times": ["r²SCAN+rVV10 single point in our DFT code (50 atoms): 9 s on 4 vCPUs (AMD EPYC).", "r²SCAN+rVV10 rough relaxations of the search, up to eight in turn, in our DFT code, 17 runs (50 atoms): 33 to 3,294 s each on 4 vCPUs (AMD EPYC, Intel Xeon).", "relaxations with a learned potential, and not DFT (50 atoms): 46 s on one shared H100.", "relaxations with the learned potential PET-MAD, and not DFT (50 atoms): 374 s on 16 vCPUs (AMD EPYC).", "r²SCAN+rVV10 single point in our DFT code, 5 runs (162 atoms): 28 to 63 s each on 16 vCPUs (AMD EPYC).", "r²SCAN+rVV10 relaxation in our DFT code, 7 runs (162 atoms): 104 to 570 s each on 16 vCPUs (AMD EPYC).", "HSE06 single point in our DFT code (162 atoms): 16 s on one H200.", "HSE06 relaxation in our DFT code, 6 runs (162 atoms): 17 to 37 s each on one H200.", "HSE06 relaxation in our DFT code (162 atoms): 22 s on one H100.", "HSE06 search for a lower electronic state in our DFT code, 3 runs (162 atoms): 32 to 41 s each on one H200.", "r²SCAN+rVV10 search for a lower electronic state in our DFT code, 3 runs (162 atoms): 79 to 113 s each on 16 vCPUs (AMD EPYC).", "screened hybrid single point in our DFT code (162 atoms): 33 s on one H200.", "screened hybrid single point with a search for a lower electronic state in our DFT code, 3 runs (162 atoms): 41 to 89 s each on one H200.", "rev-vdW-DF2 single point in our DFT code (162 atoms): 27 s on 16 vCPUs (AMD EPYC).", "rev-vdW-DF2 relaxation with a search for a lower electronic state in our DFT code, 3 runs (162 atoms): 94 to 340 s each on 16 vCPUs (AMD EPYC).", "r²SCAN+rVV10 spin–orbit single point in our DFT code (162 atoms): 14 s on one H200.", "r²SCAN+rVV10 spin–orbit single point with a search for a lower electronic state in our DFT code, 3 runs (162 atoms): 13 to 27 s each on one H200."]}